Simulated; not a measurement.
{"fragment": "SiI3CH3", "formula": "SiCH3I3", "face": "Mo₅Si₃(110)", "about": "Part of a network of reactions for the thermal atomic layer deposition of Mo5Si3 on itself. The slab was cut from the crystal at rev-vdW-DF2's lattice (a = 9.661, c = 4.905 Å), and is 6.8 Å thick, with its lowest 39% of atoms held and Si outermost. In rev-vdW-DF2 it had the lowest surface energy of 18 endings of 3 low-index faces that aren't polar, each in its smallest cell, at chemical potentials midway between those of the film's equilibria with its two neighbouring solids. In rev-vdW-DF2's tests of this slab with Cl, CO and an adatom, a finer k-mesh than the energies' moved an energy of adsorption by up to 0.01 eV (0.7%), a wider cell (where the site was the same) by 0.010 eV (0.5%), and more held layers by 0.11 eV (5.8%), where the percentages are of those energies' mean size.", "method": "Plane-wave PAW DFT. rev-vdW-DF2 made the structures and vibrations, from starts that learned potentials proposed, and r²SCAN+rVV10, optB88-vdW and RPBE are single points on those structures. optB88-vdW is close kin to rev-vdW-DF2, so their agreement shows little, and RPBE has no dispersion, so it binds large fragments too weakly. A star marks what is adsorbed. Each fragment is alone in its cell on a clean face, where a film that grows is crowded and rough. Energies are electronic, with no zero-point energy unless they say so. The slab is Mo30Si24, with its lowest 21 atoms held, in a cell of 1.01 nm² by 25 Å, with a dipole correction. Its k-mesh is 2×2 shifted for structures and 3×3 for energies, which are extrapolated from a Gaussian smearing of 0.2 eV. Each energy had a search for lower electronic states. rev-vdW-DF2's also tested for a magnet, and the other methods have spin only where it found one. Free molecules and solids were relaxed in rev-vdW-DF2 too, in cells and meshes of their own, and each method has one cutoff for them and the slab. Atoms count as bonded within 1.22 times the sum of their covalent radii plus 0.1 Å, and hollows of different stacking aren't told apart. Wavenumbers are with the slab held still, so by the reduced mass the stretch of a bond to one of its atoms is too low, by up to about half where that atom is much the lighter.", "search": "The learned potential PET-MAD relaxed 112 starts, which were made by bringing the free molecule down onto the face, so a form that lies behind a barrier isn't among them. It then tried 96 changes to the lowest. Another learned potential relaxed 144 more starts. DFT relaxed 5 of the proposed structures.", "known_errors": ["Against 9 binding energies of H, O and small molecules on Ru, Rh and Ir, derived from measurements, the mean absolute error was 0.33 eV (29% of the mean size) in rev-vdW-DF2, 0.49 (43%) in r²SCAN+rVV10, 0.33 (29%) in optB88-vdW and 0.29 (25%) in RPBE. In rev-vdW-DF2, all of them were too strong. RPBE's error is mostly that of NH₃ and two alkanes, which it binds too weakly or not at all. In rev-vdW-DF2, 7 differences between them of over 0.2 eV (0.61 on average) were 25% off, and 100% had the right sign. So rev-vdW-DF2 missed our pass mark (0.2 eV and 25%, with differences under 50% off and 85% right in sign). Trends between faces are barely tested. No measured case had a halogen, a precursor or a large ligand, or was on Mo or a compound.", "A random 75 early fragments were searched again, about three times as hard and from another seed. In rev-vdW-DF2 that found a state over 0.1 eV lower (3% of a mean formation energy) in 6 of them, by at most 0.8 eV. The larger ones among them had had about 50 to 65 starts on PET-MAD, where later ones have 112."], "adsorption_energy_eV": {"reaction": "SiI3CH3(g) → SiI3CH3*", "rev-vdW-DF2": -0.86, "r²SCAN+rVV10": -0.88, "optB88-vdW": -0.92, "RPBE": 0.3, "range": "1.22 eV, 165% of their mean size (0.06 eV without RPBE)", "signs": "differ, but only by RPBE's"}, "formation_energy_eV": {"reaction": "CH4(g) + SiH4(g) + 3 HI(g) → SiI3CH3* + 4 H2(g)", "rev-vdW-DF2": -2.81, "r²SCAN+rVV10": -2.91, "optB88-vdW": -2.93, "RPBE": -1.29, "range": "1.64 eV, 66% of their mean size (0.12 eV without RPBE)", "signs": "agree"}, "desorption": {"about": "Whole, by detailed balance with an ideal gas, assuming that every collision sticks with no barrier, on 15 sites a nm². It may react sooner. The adsorbate's atoms vibrate harmonically on a rigid slab, with imaginary modes and those under 50 cm⁻¹ raised to that, which understates the entropy of what is loosely bound.", "°C": [200, 300, 400], "rev-vdW-DF2_zero_point_change_on_adsorbing_eV": 0.0, "free_energy_of_adsorption_at_10_Pa_eV": {"rev-vdW-DF2": [0.51, 0.78, 1.05], "r²SCAN+rVV10": [0.48, 0.75, 1.02], "optB88-vdW": [0.44, 0.72, 0.98]}, "log10_rate_constant_per_s": {"rev-vdW-DF2": [9.0, 10.4, 11.3], "r²SCAN+rVV10": [8.7, 10.2, 11.2], "optB88-vdW": [8.3, 9.8, 10.9], "range": [0.7, 0.6, 0.4]}, "unbound_at_this_structure_or_too_weakly_bound_for_a_rate_in": ["RPBE"]}, "in_rev-vdW-DF2": {"bonded": "I to 2 Mo", "bonds_to_the_slab_Å": {"I8–Mo(s)": [2.83, 2.86]}, "own_bonds_Å": {"C1–H2": 1.1, "C1–H3": 1.1, "C1–H4": 1.1, "C1–Si5": 1.86, "Si5–I6": 2.46, "Si5–I7": 2.46, "Si5–I8": 2.64}, "bader_charge_e": 0.01, "bader_charges_e": {"C1": -0.76, "H2": 0.05, "H3": 0.05, "H4": 0.05, "Si5": 1.8, "I6": -0.45, "I7": -0.46, "I8": -0.27}, "work_function_eV": {"clean": 4.92, "with_it": 4.21}, "d_band_centre_of_the_bonded_atoms_when_clean_eV": -0.32, "largest_move_of_a_slab_atom_Å": 0.13, "wavenumbers_cm-1": "3 14 17 35 38 61 80 91 112 137 151 171 219 313 378 698 758 778 1219 1373 1375 2917 3001 3015", "poses_and_their_eV_above_it_on_the_structures_mesh": [["I to 2 Mo", 0.0], ["I to 2 Mo", 0.06]], "structure_Å": "C1 0.00 0.00 2.72; H2 -0.86 -0.61 2.41; H3 0.52 -0.51 3.54; H4 0.69 0.11 1.86; Si5 -0.57 1.66 3.32; I6 1.32 3.16 3.76; I7 -2.05 1.44 5.27; I8 -2.11 2.90 1.57; Mo(s) -0.89 3.61 -0.89; Mo(s) -2.75 1.60 -0.90"}, "run_times": ["a search for a fragment's poses with the learned potential PET-MAD (62 atoms): 489 s on 16 vCPUs (AMD EPYC).", "relaxations with a learned potential, and not DFT (62 atoms): 19 s on one shared H100.", "rev-vdW-DF2 relaxation of a slab, 6 runs (54 to 62 atoms): 20 to 159 s each on 16 vCPUs (AMD EPYC, Intel Xeon).", "rev-vdW-DF2 single point on a slab, with a search for lower electronic states, 3 runs (54 to 62 atoms): 17 to 198 s each on 16 vCPUs (AMD EPYC, Intel Xeon).", "r²SCAN+rVV10 single point on a slab, with a search for lower electronic states, 2 runs (54 to 62 atoms): 51 to 94 s each on 16 vCPUs (AMD EPYC).", "optB88-vdW single point on a slab, with a search for lower electronic states, 2 runs (54 to 62 atoms): 41 to 77 s each on 16 vCPUs (Intel Xeon).", "RPBE single point on a slab, with a search for lower electronic states, 2 runs (54 to 62 atoms): 41 to 102 s each on 16 vCPUs (Intel Xeon).", "rev-vdW-DF2 force constants of an adsorbate by finite differences in the DFT code, 2 runs (62 atoms): 459 to 521 s each on 16 vCPUs (AMD EPYC, Intel Xeon)."]}